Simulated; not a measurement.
{"formula": "Na5LiNi2(CO3)2(PO4)2", "space_group": "Pm", "property": "magnetic ground state among collinear orders", "method": {"name": "r²SCAN+U (U = 2.4 eV on Ni)", "program": "dft", "known_error": "On oxides and halides with a U in our tests, it told rightly whether a magnet has a net moment or is an antiferromagnet in 158 of 184, missed measured ordered moments by 0.3 μB on average, and gave an order to 10 of 11 that really have none. Its competing phases and elements may have used any of our builds. Put on one zero, their energies agreed within 0.13 meV per atom in nine of ten, but about one magnetic run in fifty ended in another state."}, "notes": ["The moments are spins alone, and a site's is that within a sphere whose radius is about 0.4 of its atom's shortest bond.", "A label such as Ni1 counts that element's sites, in the structure's order.", "In our tests on oxides of divalent Mn or Ni, the gap in r²SCAN with a U was mostly too narrow, by up to 1.8 eV."], "caution": "Some of these results are doubtful; see the notes after them.", "structure": {"cell": {"a": 5.084, "b": 6.598, "c": 8.695, "beta": 92.28}, "sites": [["Na", "1a", 0, 0, 0], ["Na", "2c", 0.0291, 0.2572, 0.6507], ["Na", "2c", 0.5114, 0.2435, 0.1865], ["Li", "1b", 0.5465, 0.5, 0.8111], ["Ni", "1a", 0.5506, 0, 0.5727], ["Ni", "1b", 0.9872, 0.5, 0.2635], ["C", "1a", 0.4909, 0, 0.8558], ["C", "1b", 0.0706, 0.5, 0.9699], ["P", "1a", 0.0505, 0, 0.3327], ["P", "1b", 0.4869, 0.5, 0.505], ["O", "1a", 0.2864, 0, 0.763], ["O", "1a", 0.3524, 0, 0.3659], ["O", "1a", 0.4685, 0, 0.0013], ["O", "1a", 0.7186, 0, 0.7955], ["O", "1a", 0.9133, 0, 0.486], ["O", "1b", 0.1565, 0.5, 0.8334], ["O", "1b", 0.1864, 0.5, 0.4692], ["O", "1b", 0.2377, 0.5, 0.0863], ["O", "1b", 0.6277, 0.5, 0.3526], ["O", "1b", 0.8224, 0.5, 0.9952], ["O", "2c", 0.562, 0.3158, 0.6078], ["O", "2c", 0.9744, 0.1868, 0.2329]], "relaxed_in": "r²SCAN+U (U = 2.4 eV on Ni)", "starting_structure": "a calculated one from the Materials Project"}, "values": {"magnetic_order": "antiferromagnetic", "kind_of_order_is_decided_in_this_method": true, "net_moment_μB_per_formula_unit": 0.0, "site_moments_μB": {"Ni1": [1.71, -1.71], "Ni2": [1.71, -1.71], "O4": [0.03, -0.03]}, "list_of_orders": [{"order": "the ground state's order (spins opposed in half of the Ni1–Ni2 pairs at 4.85 Å, half at 5.07 Å, all of the Ni1–Ni1 pairs at 5.08 Å and half of the Ni1–Ni2 pairs at 7.13 Å)", "energy_meV_per_magnetic_atom": -4.0}, {"order": "spins opposed in half of the Ni1–Ni2 pairs at 4.85 Å, half at 5.07 Å, none of the Ni1–Ni1 pairs at 5.08 Å and half of the Ni1–Ni2 pairs at 7.13 Å", "energy_meV_per_magnetic_atom": -3.9}, {"order": "spins opposed in none of the Ni1–Ni2 pairs at 4.85 Å, all at 5.07 Å, all of the Ni1–Ni1 pairs at 5.08 Å and all of the Ni1–Ni2 pairs at 7.13 Å", "energy_meV_per_magnetic_atom": -0.2}, {"order": "spins opposed in all of the Ni1–Ni2 pairs at 4.85 Å, all at 5.07 Å, none of the Ni1–Ni1 pairs at 5.08 Å and none of the Ni1–Ni2 pairs at 7.13 Å", "energy_meV_per_magnetic_atom": -0.1}, {"order": "parallel spins", "energy_meV_per_magnetic_atom": 0}]}, "ground_state": {"method": "r²SCAN+U", "program": "dft", "energy_above_hull_meV_per_atom": 13}, "notes_on_the_results": {"notes": ["By their coarse meshes of k-points, the list's energies can be several meV off.", "Spins are opposed in half of the Ni1–Ni2 pairs at 4.85 Å and in half at 5.07 Å. The spins form alternating (110) layers, 4.0 Å apart.", "This is the lowest state found from 11 collinear starts. The list's distances and energies, per Ni, are from rougher runs with fewer k-points, on the structure relaxed from parallel spins. With the full k-points, and relaxed only where that promised a gain, this state lies 4.0 meV per Ni below parallel spins. Relaxing this order promised next to no gain, so its structure is the one to which the parallel start relaxed. The list leaves out further states, from −0.2 up."]}}